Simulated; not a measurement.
{"fragment": "C2H4", "formula": "C2H4", "face": "D0₂₃-ZrAl₃(110)", "about": "Part of a network of reactions for the thermal atomic layer deposition of ZrAl3 on itself. The slab was cut from the crystal at rev-vdW-DF2's lattice (a = 4.007, c = 17.296 Å), and is 8.6 Å thick, with its lowest 57% of atoms held and Al outermost. In rev-vdW-DF2 it had the lowest surface energy of 26 endings of 5 low-index faces that aren't polar, each in its smallest cell, at chemical potentials midway between those of the film's equilibria with its two neighbouring solids. In rev-vdW-DF2's tests of this slab with Cl, CO and an adatom, a finer k-mesh than the energies' moved an energy of adsorption by up to 0.03 eV (1.9%), a wider cell (where the site was the same) by 0.01 eV (0.7%), and more held layers by 0.05 eV (3.6%), where the percentages are of those energies' mean size. The film is taken to be this form of the crystal, though it may grow in another, or be amorphous.", "method": "Plane-wave PAW DFT. rev-vdW-DF2 made the structures and vibrations, from starts that learned potentials proposed, and r²SCAN+rVV10, optB88-vdW and RPBE are single points on those structures. optB88-vdW is close kin to rev-vdW-DF2, so their agreement shows little, and RPBE has no dispersion, so it binds large fragments too weakly. A star marks what is adsorbed. Each fragment is alone in its cell on a clean face, where a film that grows is crowded and rough. Energies are electronic, with no zero-point energy unless they say so. The slab is Al66Zr18, with its lowest 48 atoms held, in a cell of 1.47 nm² by 25 Å, with a dipole correction. Its k-mesh is 2×2 shifted for structures and 3×3 shifted for energies, which are extrapolated from a Gaussian smearing of 0.2 eV. Each energy had a search for lower electronic states. rev-vdW-DF2's also tested for a magnet, and the other methods have spin only where it found one. Free molecules and solids were relaxed in rev-vdW-DF2 too, in cells and meshes of their own, and each method has one cutoff for them and the slab. Atoms count as bonded within 1.22 times the sum of their covalent radii plus 0.1 Å, and hollows of different stacking aren't told apart. Wavenumbers are with the slab held still, so by the reduced mass the stretch of a bond to one of its atoms is too low, by up to about half where that atom is much the lighter.", "search": "The learned potential PET-MAD relaxed 40 starts, which were made by docking it at random sites. It then tried 16 changes to the lowest. Another learned potential relaxed 96 more starts. DFT relaxed 3 of the proposed structures.", "known_errors": ["Against 9 binding energies of H, O and small molecules on Ru, Rh and Ir, derived from measurements, the mean absolute error was 0.33 eV (29% of the mean size) in rev-vdW-DF2, 0.49 (43%) in r²SCAN+rVV10, 0.33 (29%) in optB88-vdW and 0.29 (25%) in RPBE. In rev-vdW-DF2, all of them were too strong. RPBE's error is mostly that of NH₃ and two alkanes, which it binds too weakly or not at all. In rev-vdW-DF2, 7 differences between them of over 0.2 eV (0.61 on average) were 25% off, and 100% had the right sign. So rev-vdW-DF2 missed our pass mark (0.2 eV and 25%, with differences under 50% off and 85% right in sign). Trends between faces are barely tested. No measured case had a halogen, a precursor or a large ligand, or was on Mo or a compound.", "A random 75 early fragments were searched again, about three times as hard and from another seed. In rev-vdW-DF2 that found a state over 0.1 eV lower (3% of a mean formation energy) in 6 of them, by at most 0.8 eV. The larger ones among them had had about 50 to 65 starts on PET-MAD, where later ones have 112."], "adsorption_energy_eV": {"reaction": "C2H4(g) → C2H4*", "rev-vdW-DF2": -1.03, "r²SCAN+rVV10": -1.08, "optB88-vdW": -1.08, "RPBE": -0.55, "range": "0.53 eV, 57% of their mean size (0.05 eV without RPBE)", "signs": "agree"}, "formation_energy_eV": {"reaction": "2 CH4(g) → C2H4* + 2 H2(g)", "rev-vdW-DF2": 1.32, "r²SCAN+rVV10": 1.54, "optB88-vdW": 1.24, "RPBE": 1.88, "range": "0.64 eV, 43% of their mean size (0.30 eV without RPBE)", "signs": "agree"}, "desorption": {"about": "Whole, by detailed balance with an ideal gas, assuming that every collision sticks with no barrier, on 15 sites a nm². It may react sooner. The adsorbate's atoms vibrate harmonically on a rigid slab, with imaginary modes and those under 50 cm⁻¹ raised to that, which understates the entropy of what is loosely bound.", "°C": [200, 300, 400], "rev-vdW-DF2_zero_point_change_on_adsorbing_eV": 0.03, "free_energy_of_adsorption_at_10_Pa_eV": {"rev-vdW-DF2": [0.18, 0.43, 0.67], "r²SCAN+rVV10": [0.13, 0.38, 0.63], "optB88-vdW": [0.13, 0.38, 0.62], "RPBE": [0.66, 0.91, 1.15]}, "log10_rate_constant_per_s": {"rev-vdW-DF2": [6.1, 7.9, 9.1], "r²SCAN+rVV10": [5.6, 7.5, 8.8], "optB88-vdW": [5.6, 7.5, 8.8], "RPBE": [11.2, 12.1, 12.8], "range": [5.6, 4.6, 4.0], "range_without_RPBE": [0.5, 0.4, 0.3]}}, "in_rev-vdW-DF2": {"bonded": "C to 1 Al (×2)", "bonds_to_the_slab_Å": {"C1–Al(s)": [2.0], "C4–Al(s)": [2.0]}, "own_bonds_Å": {"C1–H2": 1.1, "C1–H3": 1.11, "C1–C4": 1.54, "C4–H5": 1.1, "C4–H6": 1.11}, "bader_charge_e": -1.35, "bader_charges_e": {"C1": -0.64, "H2": -0.02, "H3": -0.02, "C4": -0.64, "H5": -0.02, "H6": -0.02}, "work_function_eV": {"clean": 4.21, "with_it": 4.37}, "largest_move_of_a_slab_atom_Å": 0.3, "wavenumbers_cm-1": "92 130 201 435 478 555 616 951 957 980 1105 1194 1380 1385 2888 2899 2935 2955", "poses_and_their_eV_above_it_on_the_structures_mesh": [["C to 1 Al (×2)", 0.0], ["C to 1 Al (×2)", 0.38], ["C to 1 Al (×2); H to 1 Zr", 0.42]], "structure_Å": "C1 0.00 0.00 2.02; H2 -0.74 0.80 2.21; H3 0.78 0.09 2.80; C4 -0.68 -1.38 2.02; H5 0.05 -2.18 2.22; H6 -1.46 -1.47 2.80; Al(s) 0.78 0.44 0.23; Al(s) -1.46 -1.82 0.23"}, "run_times": ["a search for a fragment's poses with the learned potential PET-MAD (90 atoms): 167 s on 16 vCPUs (AMD EPYC).", "relaxations with a learned potential, and not DFT (90 atoms): 15 s on one shared H100.", "rev-vdW-DF2 relaxation of a slab, 4 runs (84 to 90 atoms): 34 to 139 s each on 16 vCPUs (AMD EPYC, Intel Xeon).", "rev-vdW-DF2 single point on a slab, with a search for lower electronic states, 3 runs (84 to 90 atoms): 63 to 536 s each on 16 vCPUs (AMD EPYC, Intel Xeon).", "r²SCAN+rVV10 single point on a slab, with a search for lower electronic states, 2 runs (84 to 90 atoms): 99 to 101 s each on 16 vCPUs (AMD EPYC).", "optB88-vdW single point on a slab, with a search for lower electronic states, 2 runs (84 to 90 atoms): 43 to 56 s each on 16 vCPUs (AMD EPYC).", "RPBE single point on a slab, with a search for lower electronic states, 2 runs (84 to 90 atoms): 31 to 34 s each on 16 vCPUs (AMD EPYC).", "rev-vdW-DF2 force constants of an adsorbate by finite differences in the DFT code (90 atoms): 737 s on 16 vCPUs (Intel Xeon)."]}